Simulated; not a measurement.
{"formula": "C15H9Cl2NO3", "space_group": "P-1", "property": "effective masses", "method": {"name": "r²SCAN+rVV10 without spin–orbit coupling or phonons, as the bare bands' conductivity masses, averaged over each edge's carriers at 300 K", "program": "The DFT code and BoltzTraP2 26.3.1"}, "notes": ["A carrier's mass is the harmonic mean over directions.", "The distance to the next band is the least at one k-point, among the states within 0.1 eV of the edge.", "A density-of-states mass gives the effective density of states at 300 K, and can lie under the conductivity mass where a band isn't parabolic.", "Coordinates of k are in the reciprocal axes of the conventional cell.", "The remaining notes are on the crystal's structure and ground state.", "In a crystal of molecules, the gap in r²SCAN+rVV10 was typically 35 to 45% narrower than by G₀W₀ in our tests."], "caution": "Some of these results are doubtful; see the notes after them.", "structure": {"cell": {"a": 7.09, "b": 8.595, "c": 11.556, "alpha": 89.66, "beta": 79.87, "gamma": 66.51}, "sites": [["C", "2i", 0.1353, 0.0084, 0.1548], ["C", "2i", 0.1442, 0.0237, 0.2734], ["C", "2i", 0.168, 0.852, 0.1054], ["C", "2i", 0.1829, 0.8861, 0.3428], ["C", "2i", 0.21, 0.7074, 0.1709], ["C", "2i", 0.2158, 0.7301, 0.2908], ["C", "2i", 0.2517, 0.5424, 0.1185], ["C", "2i", 0.2505, 0.5014, 0.0062], ["C", "2i", 0.2727, 0.3164, 0.647], ["C", "2i", 0.272, 0.3767, 0.7585], ["C", "2i", 0.302, 0.1489, 0.626], ["C", "2i", 0.3045, 0.2683, 0.8505], ["C", "2i", 0.3095, 0.3215, 0.9723], ["C", "2i", 0.3303, 0.0436, 0.7191], ["C", "2i", 0.3348, 0.0992, 0.8302], ["H", "2i", 0.1103, 0.1168, 0.1025], ["H", "2i", 0.1682, 0.8392, 0.0121], ["H", "2i", 0.1925, 0.8974, 0.4346], ["H", "2i", 0.2124, 0.5949, 0.9413], ["H", "2i", 0.2508, 0.5078, 0.7714], ["H", "2i", 0.2503, 0.4009, 0.5761], ["H", "2i", 0.2935, 0.4374, 0.1751], ["H", "2i", 0.3006, 0.101, 0.5401], ["H", "2i", 0.366, 0.0131, 0.8999], ["O", "2i", 0.3415, 0.7861, 0.7852], ["O", "2i", 0.3623, 0.2122, 0.043], ["O", "2i", 0.3746, 0.8146, 0.5973], ["N", "2i", 0.3514, 0.8689, 0.6992], ["Cl", "2i", 0.1101, 0.218, 0.3355], ["Cl", "2i", 0.2729, 0.5606, 0.3791]], "relaxed_in": "r²SCAN+rVV10", "starting_structure": "a measured one from the Crystallography Open Database"}, "values": {"electron_mass_mₑ": 2.7, "electron_masses_by_direction_mₑ": {"at 31° from [1−1−1]": 1.9, "at 12° from [1−11]": 2.9, "at 4° from [110]": 4.5}, "electron_density_of_states_mass_mₑ": 2.6, "effective_density_of_conduction_states_at_300_K_per_cm3": 1e+20, "conduction_bottom_at": "zone-boundary point k = (0.5, 0, 0.5)", "distance_to_the_next_conduction_band_eV": 0.12, "hole_mass_mₑ": 5.9, "hole_masses_by_direction_mₑ": {"at 5° from [110]": 3.1, "at 27° from [1−10]": 9.1, "at 17° from c": 14}, "hole_density_of_states_mass_mₑ": 5.2, "effective_density_of_valence_states_at_300_K_per_cm3": 3e+20, "valence_top_at": "zone-boundary point k = (0, 0.5, 0)", "distance_to_the_next_valence_band_eV": 0.08}, "ground_state": {"method": "r²SCAN+rVV10", "program": "dft", "energy_above_hull_meV_per_atom": 398, "magnetic_order": "none"}, "notes_on_the_results": {"on_the_method": {"known_error": "We have no test on crystals of molecules or on bands as narrow as its holes', whose masses depend strongly on the functional, and whose real carriers often hop as small polarons."}}, "run_times": {"this_property": ["r²SCAN+rVV10 single point with band energies, 5 runs (60 atoms, 18 k-points): from 32 s (bands at 46 k-points) to 1.7 min (bands at 296 k-points) on 16 vCPUs (Intel Xeon), summing to 6.3 min.", "BoltzTraP2, band interpolation and Boltzmann transport (60 atoms, 8 bands, 415 irreducible k-points): 5 s on 4 vCPUs (Intel Xeon).", "Together these used 1.7 vCPU-hours."]}}